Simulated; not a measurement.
{"formula": "Ca3La2Y2", "space_group": "Cmmm", "property": "magnetic ground state among collinear orders", "method": {"name": "r²SCAN", "program": "dft", "known_error": "On metals with no moment on V to Ni or in an f shell in our tests, it told rightly whether a magnet has a net moment or is an antiferromagnet in 4 of 7, gave moments to 7 of 18 that have no magnetic order, and made weak magnets' moments several times too large. Its competing phases and elements may have used any of our builds. Put on one zero, their energies agreed within 0.13 meV per atom in nine of ten, but about one magnetic run in fifty ended in another state."}, "notes": ["The moments are spins alone, and a site's is that within a sphere whose radius is about 0.4 of its atom's shortest bond.", "A label such as Ca2 counts that element's sites, in the structure's order."], "caution": "Some of these results are doubtful; see the notes after them.", "values": {"magnetic_order": "ferrimagnetic", "kind_of_order_is_decided_in_this_method": false, "net_moment_μB_per_formula_unit": 0.26, "magnetisation_T": 0.011, "site_moments_μB": {"Ca2": [0.08, -0.05], "La": [0.15, -0.15], "Y": [0.04, 0.0]}, "spin_polarisation_at_fermi_level_percent": -1, "list_of_orders": [{"order": "spins opposed in none of the Y–Y pairs at 3.70 Å, half at 5.75 Å and none at 7.79 Å (0.3 μB on Y)", "energy_meV_per_magnetic_atom": -0.6}, {"order": "parallel spins (0.2 μB on Y)", "energy_meV_per_magnetic_atom": 0}, {"order": "spins opposed in none of the Y–Y pairs at 3.70 Å, half at 5.75 Å and all at 7.79 Å (0.2 μB on Y)", "energy_meV_per_magnetic_atom": 3.7}, {"order": "spins opposed in none of the Y–Y pairs at 3.70 Å, none at 5.75 Å and all at 7.79 Å (0.2 μB on Y)", "energy_meV_per_magnetic_atom": 6.2}]}, "structure": {"cell": {"a": 5.776, "b": 25.386, "c": 3.702}, "sites": [["Ca", "2a", 0, 0, 0], ["Ca", "4j", 0, 0.4223, 0.5], ["La", "4j", 0, 0.2809, 0.5], ["Y", "4i", 0, 0.1522, 0]], "relaxed_in": "r²SCAN", "starting_structure": "a calculated one from the Alexandria database"}, "ground_state": {"method": "r²SCAN", "program": "dft", "energy_above_hull_meV_per_atom": 63}, "notes_on_the_results": {"notes": ["By their coarse meshes of k-points, the list's energies can be several meV off.", "The polarisation is averaged over about 0.1 eV, and is negative since it favours the minority spin.", "The magnetic order is undecided, since a rougher run with opposed spins, which are slight within the atomic spheres, ended near or below parallel spins and wasn't followed up. The values are for the lowest of the other states. Spins are opposed in all of the La–La pairs at 3.29 Å and in all at 3.70 Å. DFT often gives a metal weak moments that the real one lacks, so this one's may not be real.", "No state is clearly lower than this one, of those found from 15 collinear starts. The list's distances and energies, per La, are from rougher runs with fewer k-points, on the structure relaxed from parallel spins. With the two compared states relaxed and with the full k-points, the best other state whose large spins aren't parallel lies 9.3 meV per La higher. The list leaves out further states, from +13.1 up. One rougher run, whose opposed spins are slight within the atomic spheres, ended 2.6 meV per La above parallel spins, and isn't counted among the other states. So parallel spins may lead by less or not at all.", "In its magnetic order, a distortion shifts atoms by up to 0.03 Å, which is averaged out in the structure that is given."]}}